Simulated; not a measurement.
{"formula": "ScZr3Sn2C2", "space_group": "P3m1", "property": "Mössbauer parameters", "of": {"nucleus": "119Sn"}, "method": {"name": "r²SCAN", "program": "dft", "known_error": "In our tests its isomer shifts missed 27 measured ones by 0.12 mm/s on average, and its splittings were typically a quarter off, and too large for tin(II)."}, "notes": ["The parameters are for atoms at rest. Velocities are for the γ ray of 23.87 keV. The splitting has the sign of eQVzz, for the excited level's tabulated quadrupole moment Q of −132 mb (Stone, IAEA, INDC(NDS)-0833, 2021). A site's number counts its element's sites in the structure's order.", "The isomer shift is against CaSnO₃ or SnO₂, from the density at the nucleus by a straight line that is fitted to the measured shifts of 27 sites. How well it ranks similar crystals hasn't been tested.", "Spin–orbit coupling is left out, which can move the gradients at and beside Sn. In our tests it moved some heavy elements' by next to nothing, and Bi's in Bi₂Se₃ by over half."], "values": {"sites": {"Sn1": {"isomer_shift_mm_per_s": 2.08, "quadrupole_splitting_mm_per_s": 2.67, "Vzz_1e21_V_per_m2": -32.2, "asymmetry": 0, "Vzz_axis": "along c"}, "Sn2": {"isomer_shift_mm_per_s": 2.16, "quadrupole_splitting_mm_per_s": 2.83, "Vzz_1e21_V_per_m2": -34.1, "asymmetry": 0, "Vzz_axis": "along c"}}, "mean_isomer_shift_mm_per_s": 2.12}, "structure": {"cell": {"a": 3.377, "c": 14.667}, "sites": [["Sc", "1a", 0, 0, 0], ["Zr", "1a", 0, 0, 0.3337], ["Zr", "1b", "1/3", "2/3", 0.5029], ["Zr", "1b", "1/3", "2/3", 0.833], ["Sn", "1a", 0, 0, 0.6684], ["Sn", "1b", "1/3", "2/3", 0.1674], ["C", "1c", "2/3", "1/3", 0.418], ["C", "1c", "2/3", "1/3", 0.9161]], "relaxed_in": "r²SCAN", "starting_structure": "a calculated one from the Open Quantum Materials Database"}, "ground_state": {"method": "r²SCAN", "program": "dft", "energy_above_hull_meV_per_atom": 24, "magnetic_order": "none"}, "notes_on_the_results": {"notes": ["By Löwdin's projections, Sn1's valence shell holds 1.46 s and 2.87 p electrons, of which the p orbital along the axis of Vzz holds 1.23 electrons, and the two across it 0.82 each on average; Sn2's valence shell holds 1.50 s and 2.91 p electrons, of which the p orbital along the axis of Vzz holds 1.28 electrons, and the two across it 0.82 each on average. These counts move charge from anions to cations, so they compare only between sites with like neighbours, and to about 0.03 electron. In our tests such counts followed large changes of a gradient, but not always those of about 10%. In a few test crystals an s electron was worth about +3.6 mm/s of shift, and a p electron −0.4."]}, "run_times": {"this_property": ["r²SCAN single point with electric field gradients, 2 runs (8 atoms): 12 s (1,805 k-points) and 24 s (3,042 k-points) on 16 vCPUs (AMD EPYC).", "r²SCAN single point (8 atoms, 900 k-points): 27 s on 4 vCPUs (AMD EPYC).", "Together these used 11 vCPU-minutes."]}}